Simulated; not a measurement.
{"formula": "PdSeO4", "space_group": "C2/c", "property": "effective masses", "method": {"name": "r²SCAN without spin–orbit coupling or phonons, as the bare bands' conductivity masses, averaged over each edge's carriers at 300 K", "program": "The DFT code and BoltzTraP2 26.3.1"}, "notes": ["A carrier's mass is the harmonic mean over directions.", "The distance to the next band is the least at one k-point, among the states within 0.1 eV of the edge.", "Coordinates of k are in the reciprocal axes of the conventional cell.", "The remaining notes are on the crystal's structure and ground state.", "In our tests on compounds of Rh, Ir, Pd, Pt or Au with oxygen or a halogen, the gap in r²SCAN was typically 30 to 50% narrower than HSE06's, which may itself be too wide."], "caution": "Some of these results are doubtful; see the notes after them.", "values": {"electron_mass_mₑ": 4.2, "electron_masses_by_direction_mₑ": {"at 16° from c": 2.8, "at 16° from the normal to the bc plane": 5.2, "along b": 6.0}, "electron_density_of_states_mass_mₑ": 6.5, "effective_density_of_conduction_states_at_300_K_per_cm3": 4.1e+20, "conduction_bottom_at": "near k = (0.88, 0, −0.39)", "distance_to_the_next_conduction_band_eV": 0.0, "hole_mass_mₑ": 5.9, "hole_masses_by_direction_mₑ": {"along c": 3.6, "along b": 6.8, "normal to the bc plane": 12}, "hole_density_of_states_mass_mₑ": 11, "effective_density_of_valence_states_at_300_K_per_cm3": 8.9e+20, "valence_top_at": "Γ", "distance_to_the_next_valence_band_eV": 0.04}, "structure": {"cell": {"a": 7.944, "b": 5.918, "c": 7.913, "beta": 96.97}, "sites": [["Pd", "4c", 0.25, 0.25, 0], ["Se", "4e", 0, 0.0712, 0.25], ["O", "8f", 0.0182, 0.2302, 0.0796], ["O", "8f", 0.1771, 0.0798, 0.783]], "relaxed_in": "r²SCAN", "starting_structure": "a calculated one from the Materials Project"}, "ground_state": {"method": "r²SCAN", "program": "dft", "energy_above_hull_meV_per_atom": 77, "magnetic_order": "none"}, "notes_on_the_results": {"notes": ["The gap of these bands, 1.69 eV, is well under HSE06's with spin–orbit coupling, 3.24, so their edges may be other states than the real ones, or have other shapes.", "The remaining notes are on the crystal's structure and ground state.", "Learned potentials relaxed some other structures of this formula and put them higher, and DFT didn't calculate them, so one may still be lower."], "on_the_method": {"known_error": "We have no test on bands as narrow as its electrons' and holes', whose masses depend strongly on the functional, and whose real carriers often hop as small polarons."}}, "run_times": {"this_property": ["r²SCAN single point with band energies, 2 runs (12 atoms, 48 k-points): 4 s (bands at 1 k-point) and 9 s (bands at 88 k-points) on 4 vCPUs (AMD EPYC).", "r²SCAN single point with band energies, 4 runs (12 atoms, 48 k-points): from 9 s (bands at 320 k-points) to 18 s (bands at 296 k-points) on 16 vCPUs (AMD EPYC), summing to 52 s.", "BoltzTraP2, band interpolation and Boltzmann transport (12 atoms, 6 bands, 520 irreducible k-points): 10 s on 4 vCPUs (AMD EPYC).", "Together these used 15 vCPU-minutes."]}}